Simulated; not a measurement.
{"formula": "RbAuI3", "space_group": "C2/m", "property": "relaxed structure and ground state", "method": {"name": "vdW-DF-cx", "program": "VASP 6.6.1", "in_general": "The crystal is relaxed with density functional theory in VASP, a plane-wave PAW code, using vdW-DF-cx, a nonlocal van der Waals functional, with spin. DFT starts from a learned potential's guess (PET-MAD or PET-OMat) where that lies near the starting structure, and from the starting structure too where the guess goes far. A few collinear magnetic orders are tried wherever a moment survives, and the relaxation keeps the starting symmetry unless such an order lowers it. All this is at 0 K, for perfectly ordered crystals, without zero-point energy, spin–orbit coupling or a Hubbard U. VASP gives the energies, forces and stresses, and our own optimiser moves the atoms and the cell, with the stress corrected for the finite cutoff.", "caveats": ["Spin–orbit coupling, which is left out, may narrow or close this gap. In our tests on 207 iodides, pooled over methods from PBE and r²SCAN to hybrids and G₀W₀, it took 0.2 eV off the gap in the median, and up to 0.5."]}, "structure": {"cell": {"a": 13.514, "b": 7.964, "c": 8.41, "beta": 119.74}, "sites": [["Rb", "4i", 0.2302, 0, 0.7244], ["Au", "2a", 0, 0, 0], ["Au", "2d", 0, 0.5, 0.5], ["I", "4i", 0.2231, 0, 0.1603], ["I", "8j", 0.0306, 0.2626, 0.301]], "relaxed_in": "vdW-DF-cx", "starting_structure": "a measured one from the Crystallography Open Database", "before_relaxation": {"space_group": "C2/m", "cell": {"a": 13.594, "b": 7.932, "c": 8.725, "beta": 119.74}, "sites": [["Rb", "4i", 0.2328, 0, 0.7357], ["Au", "2a", 0, 0, 0], ["Au", "2d", 0, 0.5, 0.5], ["I", "4i", 0.2172, 0, 0.1493], ["I", "8j", 0.0357, 0.2656, 0.3177]]}}, "values": {"volume_Å3_per_atom": 39.29, "density_g_per_cm3": 5.61, "formation_energy_eV_per_atom": -0.653, "band_gap_eV": 0.39, "least_direct_gap_eV": 0.44, "magnetic_order": "none"}, "measured": ["Measured at 295 K: a = 13.594 Å, b = 7.932 Å, c = 8.725 Å and β = 119.74° (Matsushita et al., Acta Crystallographica E, 2005; COD 2206809). The relaxed volume is 3.8% smaller. In the measured cell, the relaxed fractional coordinates put every atom within 0.13 Å of its measured place. One Au atom's 2 nearest I in the measured crystal lie at a mean of 2.57 Å, and in the relaxed one the same atoms lie at a mean of 2.62 Å. Either the calculation or the measurement may be at fault, since published coordinates are often much less sure than the cell."], "notes_on_the_results": {"notes": ["Relaxed RbAuI₃: space group C2/m, 10 atoms in the primitive cell, 39.29 Å³ per atom, 5.61 g/cm³", "Neighbours: Rb has 9 I at 3.71 to 4.07 Å [1 more I at 4.70 Å]. Au1 has 6 I (2 at 2.62 and 4 at 3.15 Å, the nearest two 180° apart). Au2 has 6 I (4 at 2.69 and 2 at 3.40 Å) [AuI₄ square]. I1 has 2 Au at 2.62 and 3.40 Å and 3 Rb (1 at 3.71 and 2 at 4.07 Å). I2 has 2 Au at 2.69 and 3.15 Å (165° apart) and 3 Rb (1 at 3.84, 1 at 3.85 and 1 at 4.01 Å).", "Formation energy: −0.653 eV per atom, from bcc Rb (space group Im-3m), fcc Au (space group Fm-3m) and solid I₂ (space group Cmce).", "Magnetism: no moments survive from a start with parallel spins.", "Band gap (vdW-DF-cx): 0.39 eV, indirect, from a point near k = (0.57, 0, −0.43) to a point near k = (0, 0.5, 0). The least direct gap is 0.44 eV, at a point near k = (0, 0.47, 0). Spin–orbit coupling, which is left out, may narrow or close this gap. In our tests on 207 iodides, pooled over methods from PBE and r²SCAN to hybrids and G₀W₀, it took 0.2 eV off the gap in the median, and up to 0.5. Here k is in the reciprocal axes of the conventional cell."]}, "run_times": {"this_calculation": ["VASP, vdW-DF-cx single point, 2 runs (10 atoms): 2.2 min (16 k-points, spin-polarised, light settings) and 2.4 min (4×4×4 k-mesh) on 16 vCPUs (AMD EPYC).", "The learned potential PET-OMat, finite-difference Hessian to precondition DFT's relaxation, 2 runs (10 atoms): 8 to 11 s each on 4 vCPUs (AMD EPYC).", "VASP, vdW-DF-cx relaxation, 2 runs (10 atoms): 5.7 min (24 k-points, 5 steps) and 6.7 min (48 k-points, 3 steps) on 16 vCPUs.", "VASP, vdW-DF-cx single point with band energies (10 atoms, 48 k-points, bands at 241 k-points): 41 min on 16 vCPUs (AMD EPYC).", "Together these used 16 vCPU-hours."]}}